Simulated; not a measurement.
{"formula": "LaNiCuP2", "space_group": "I-4m2", "property": "Bader charges", "method": {"name": "r²SCAN, with Bader's analysis of the density", "program": "our DFT code", "known_error": "In our tests on over 100 crystals, our DFT code's and VASP's mean charges of an element differed by 0.01 e in the median, and by about 0.3 e at most, in perchlorates, where our DFT code's match a calculation with all the electrons."}, "notes": ["A Bader charge is not an oxidation state: in a salt it's usually smaller, and in an alloy it also counts how the atoms share the space.", "Our own script averages the atoms' charges, and gives any maximum of the density on a bond between two like atoms of a non-metal or metalloid to those atoms.", "Electrons between the atoms, as in an electride, count as an atom's unless the density has a maximum there."], "values": {"mean_charges_e": {"La": 1.58, "Ni": 0.06, "Cu": 0.21, "P": -0.92}, "mean_basin_volumes_Å3": {"La": 20.8, "Ni": 12.1, "Cu": 11.6, "P": 19.0}}, "structure": {"cell": {"a": 3.904, "c": 10.819}, "sites": [["La", "2a", 0, 0, 0], ["Ni", "2c", 0, 0.5, 0.25], ["Cu", "2d", 0, 0.5, 0.75], ["P", "4e", 0, 0, 0.361]], "relaxed_in": "r²SCAN", "starting_structure": "a calculated one from the Alexandria database"}, "ground_state": {"method": "r²SCAN", "program": "our DFT code", "energy_above_hull_meV_per_atom": 26, "magnetic_order": "none"}, "run_times": {"this_property": ["Our DFT code, r²SCAN single point with Bader charges (5 atoms, 1,125 k-points): 17 s on 4 vCPUs (AMD EPYC)."]}}